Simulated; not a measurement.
{"formula": "V8MoCr2", "space_group": "C2/m", "property": "altermagnetism and spin splitting", "method": {"name": "r²SCAN", "program": "dft", "known_error": "Its classing of a given order agreed with a second analysis for all 137 antiferromagnets in our tests, so it is as sure as the calculated order and structure."}, "notes": ["In the calculated order, spins are opposed in all of the Cr–V3 pairs at 2.50 Å and in all of the Cr–V1 pairs at 2.51 Å. An element's sites are numbered as they come in the structure. The real crystal's pattern can be another.", "The remaining notes are on the crystal's structure and ground state.", "r²SCAN puts the magnetic metals Cr, Fe and Co too low in energy beside many of their compounds, so one that has been made can seem unstable, most of all where that element is among its competing phases.", "r²SCAN can give a metal moments that are too large, or that the real one lacks, and can choose the wrong order."], "values": {"is_altermagnet": false, "largest_spin_moment_within_a_sphere_μB": 1.35}, "structure": {"cell": {"a": 15.05, "b": 2.981, "c": 6.762, "beta": 106.69}, "sites": [["V", "4i", 0.0934, 0, 0.4644], ["V", "4i", 0.1851, 0, 0.9042], ["V", "4i", 0.3604, 0, 0.8133], ["V", "4i", 0.454, 0, 0.2721], ["Mo", "2a", 0, 0, 0], ["Cr", "4i", 0.2713, 0, 0.3678]], "relaxed_in": "r²SCAN", "starting_structure": "a calculated one from the Alexandria database"}, "ground_state": {"method": "r²SCAN", "program": "dft", "energy_above_hull_meV_per_atom": 37, "magnetic_order": "antiferromagnetic"}, "notes_on_the_results": {"notes": ["It isn't an altermagnet, since an inversion takes one spin's atoms to the other's, which makes the two spins' bands the same at every k-point. None of the orders that were searched is one."]}}